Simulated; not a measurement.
{"material": "amorphous La₆₀Hf₄₀ oxide", "family": "amorphous high-κ oxides", "design": {"base": "Hf", "second": "La", "second_percent": 60, "third": null, "third_percent": 0, "fourth": null, "fourth_percent": 0, "nitrogen": 0}, "nominal_atomic_percent": {"Hf": 14.81, "La": 22.22, "O": 62.96}, "method": "One cell of this glass, which learned potentials quenched from the melt and DFT then relaxed. One cell's values scatter about the glass's. Springs kept the hot anions from pairing. So fast a quench leaves more disorder than a real glass has, and the composition may really crystallise or unmix. VASP then calculated the cells in r²SCAN+rVV10 at one k-point, without spin. A cell counts as relaxed if no force is over 0.15 eV/Å. A learned potential proposes how the ions follow a strain or a field, and directions in which it slides are pinned. That can leave one cell's modulus a fifth too high. The moduli are Voigt's averages, an upper bound. Neighbours are counted within 1.32 times the cation's usual distance to its three nearest anions, and their means are over the cations. The mean bond length averages each kind of bond's median. The formation energy is from the elements' crystals and molecules, whose runs had their own cutoff and k-meshes, with no correction. The electrons' responses are plain r²SCAN's. The spectrum is of independent electrons on a finer mesh, with the empty bands raised by HSE06's shift. Tauc's line is fitted where α is 30,000 to 200,000 per cm, and no gap is given where it ends well below the cells' lowest transitions. The index is at 633 nm, from ε∞ in a finite field, with that spectrum's dispersion.", "check_against_measurements": {"summary": "Against measurements on dense films and bulk glasses of oxides and oxynitrides, this method's mean error, and its root-mean-square error in a change, were: density 1% low and 5% (45 cases); Young's modulus 18% low and 21% (29 cases); index 1% high and 3% (34 cases); dielectric constant κ 3% low and 37% (76 cases); Tauc gap 13% low and 23% (31 cases, and 1 with no value). Over amorphous materials of all sorts, they were 1% high and 2% for 50 bond lengths, and 1% high and 13% for 53 coordination numbers. No formation energy or thermal conductivity was compared.", "properties": {"density": {"bar": "met", "least_change_taken_as_resolved": "12%"}, "Young's modulus": {"bar": "missed, with an error in a change of 21% (23% among films), against a bar of 11% and 64% for predicting no change", "least_change_taken_as_resolved": "26%"}, "refractive index": {"bar": "missed, with an error in a change of 4.1% among films, against a bar of 3.5% and 19% for predicting no change", "least_change_taken_as_resolved": "7%"}, "dielectric constant κ": {"bar": "missed, with an error in a change of 37% (45% among films), against a bar of 15% and 90% for predicting no change", "least_change_taken_as_resolved": "57%"}, "Tauc gap": {"bar": "missed, with an error in a change of 23%, against a bar of 9% and 39% for predicting no change", "least_change_taken_as_resolved": "26%"}, "mean bond length": {"bar": "missed, with an error in a change of 2.7% among films, against a bar of 2% and 22% for predicting no change", "least_change_taken_as_resolved": "4%"}, "mean coordination number": {"bar": "missed, with an error in a change of 13% (15% among films), against a bar of 10% and 69% for predicting no change", "least_change_taken_as_resolved": "17%"}}}, "known_limit": "In the comparison with measurements, five of nine films with much La or Zr had a calculated κ of 1.6 to 1.8 times the measured one, though two of LaLuO₃ had a third too little. So a rise in κ that comes from adding either may not be real.", "atoms_in_the_cell": {"Hf": 15, "La": 22, "O": 63}, "density_g_per_cm3": 7.187, "youngs_modulus_gpa": 85.869, "mean_coordination": 6.27, "mean_bond_length_angstrom": 2.34, "formation_energy_ev_per_atom": -3.741, "static_dielectric_constant": 21.992, "refractive_index": 2.036, "tauc_gap_ev": 5.367, "bulk_modulus_gpa": 94.243, "shear_modulus_gpa": 31.847, "electronic_dielectric_constant": 4.024, "hse06_gap_between_levels_at_gamma_ev": 5.18, "failures": [], "structure_from_the_learned_potential": {"cubic_cell_side_angstrom": 11.613, "positions_angstrom": {"Hf": [[7.736, 1.375, 0.654], [1.156, 5.962, 3.6], [10.893, 7.275, 11.595], [11.114, 0.44, 4.553], [8.155, 2.647, 5.358], [1.968, 10.503, 5.838], [3.759, 5.348, 1.866], [4.517, 10.49, 8.537], [10.825, 1.912, 10.188], [6.873, 3.805, 2.74], [6.764, 7.329, 1.297], [4.924, 2.721, 11.1], [11.056, 11.287, 0.822], [9.235, 6.632, 8.227], [5.01, 9.148, 4.114]], "La": [[10.966, 3.767, 7.116], [10.677, 10.945, 7.884], [4.697, 7.53, 10.332], [3.257, 3.829, 5.146], [8.206, 4.761, 10.953], [7.617, 1.458, 8.593], [4.902, 10.893, 0.49], [6.82, 6.446, 5.4], [3.362, 7.315, 6.744], [1.906, 9.148, 2.361], [5.316, 0.813, 5.444], [8.08, 9.383, 10.537], [2.488, 1.182, 2.447], [5.448, 4.373, 7.998], [7.695, 9.966, 6.514], [10.746, 3.2, 2.405], [8.166, 10.163, 2.67], [1.683, 9.658, 10.32], [9.441, 6.403, 3.063], [10.836, 8.182, 5.645], [2.531, 1.754, 8.024], [2.087, 4.842, 10.057]], "O": [[6.492, 2.463, 4.218], [10.378, 6.08, 6.7], [1.105, 10.765, 4.047], [3.313, 11.472, 9.708], [5.778, 9.618, 9.877], [9.531, 8.603, 7.584], [7.348, 6.425, 7.712], [8.924, 2.399, 10.755], [6.983, 7.018, 10.893], [4.456, 2.596, 6.84], [10.111, 1.663, 8.291], [3.704, 5.948, 8.828], [3.965, 1.46, 0.681], [6.76, 0.217, 1.889], [11.261, 1.702, 0.585], [5.506, 8.412, 6.022], [5.077, 4.679, 3.17], [8.085, 4.595, 4.257], [0.914, 9.334, 7.012], [2.527, 6.87, 2.342], [7.686, 3.444, 7.063], [8.862, 8.005, 1.416], [8.519, 10.891, 8.727], [9.608, 7.467, 10.135], [11.367, 9.212, 0.399], [6.636, 9.312, 0.914], [6.022, 11.388, 7.6], [6.411, 3.136, 0.87], [11.096, 4.942, 3.874], [3.407, 8.813, 8.631], [1.448, 11.084, 1.067], [10.317, 11.32, 2.726], [0.98, 6.976, 10.638], [3.746, 3.082, 9.473], [3.467, 11.314, 6.854], [10.114, 2.245, 5.078], [9.696, 4.85, 9.096], [0.662, 3.059, 9.492], [4.746, 5.548, 6.051], [9.985, 10.603, 5.562], [6.29, 1.05, 10.786], [8.973, 11.273, 0.335], [6.461, 10.44, 4.448], [4.013, 10.299, 2.718], [0.513, 1.773, 3.393], [6.451, 3.69, 9.906], [4.88, 6.72, 0.92], [0.034, 7.654, 3.348], [3.069, 8.985, 4.912], [6.101, 7.72, 3.284], [8.655, 8.007, 4.719], [0.678, 0.459, 6.346], [11.425, 11.553, 10.19], [7.787, 0.857, 6.116], [1.889, 6.097, 5.365], [2.221, 4.309, 2.895], [1.604, 3.534, 6.873], [3.283, 9.055, 0.028], [7.617, 5.498, 1.725], [10.561, 5.553, 0.953], [8.537, 2.58, 2.155], [3.425, 1.609, 4.409], [3.609, 4.323, 0.177]]}}, "structure_relaxed_by_dft": {"cubic_cell_side_angstrom": 11.592, "positions_angstrom": {"Hf": [[7.71, 1.379, 0.642], [1.158, 5.954, 3.604], [10.835, 7.271, 0.029], [11.098, 0.446, 4.554], [8.132, 2.65, 5.345], [1.965, 10.483, 5.824], [3.752, 5.337, 1.87], [4.511, 10.467, 8.521], [10.821, 1.926, 10.154], [6.852, 3.797, 2.732], [6.759, 7.305, 1.283], [4.906, 2.724, 11.074], [11.03, 11.287, 0.801], [9.209, 6.6, 8.214], [4.999, 9.122, 4.106]], "La": [[10.964, 3.752, 7.075], [10.664, 10.925, 7.878], [4.682, 7.514, 10.326], [3.264, 3.809, 5.123], [8.214, 4.737, 10.955], [7.609, 1.466, 8.574], [4.898, 10.875, 0.48], [6.782, 6.422, 5.378], [3.337, 7.309, 6.739], [1.908, 9.134, 2.363], [5.313, 0.809, 5.421], [8.088, 9.359, 10.514], [2.468, 1.19, 2.422], [5.435, 4.378, 7.993], [7.673, 9.936, 6.501], [10.725, 3.188, 2.413], [8.168, 10.146, 2.662], [1.67, 9.627, 10.322], [9.423, 6.384, 3.068], [10.823, 8.162, 5.65], [2.537, 1.748, 8.004], [2.065, 4.856, 10.036]], "O": [[6.475, 2.457, 4.205], [10.377, 6.069, 6.698], [1.081, 10.736, 4.044], [3.326, 11.456, 9.702], [5.777, 9.584, 9.849], [9.5, 8.574, 7.597], [7.322, 6.412, 7.683], [8.919, 2.371, 10.744], [6.973, 6.978, 10.872], [4.471, 2.587, 6.819], [10.096, 1.666, 8.267], [3.693, 5.954, 8.807], [3.961, 1.462, 0.679], [6.754, 0.217, 1.89], [11.286, 1.724, 0.574], [5.485, 8.415, 6.011], [5.062, 4.675, 3.179], [8.07, 4.587, 4.251], [0.918, 9.306, 7.001], [2.558, 6.869, 2.387], [7.677, 3.451, 7.052], [8.896, 7.969, 1.361], [8.505, 10.871, 8.72], [9.595, 7.412, 10.122], [11.318, 9.224, 0.364], [6.651, 9.291, 0.911], [6.016, 11.373, 7.587], [6.381, 3.133, 0.871], [11.072, 4.937, 3.88], [3.388, 8.801, 8.615], [1.442, 11.063, 1.059], [10.291, 11.343, 2.718], [0.967, 6.977, 10.665], [3.741, 3.09, 9.445], [3.466, 11.286, 6.844], [10.091, 2.244, 5.07], [9.691, 4.822, 9.09], [0.674, 3.065, 9.438], [4.719, 5.545, 6.037], [9.956, 10.584, 5.555], [6.269, 1.045, 10.761], [8.957, 11.254, 0.33], [6.454, 10.412, 4.427], [4.015, 10.288, 2.716], [0.524, 1.789, 3.425], [6.446, 3.674, 9.893], [4.879, 6.703, 0.929], [0.031, 7.639, 3.335], [3.048, 8.97, 4.89], [6.089, 7.7, 3.269], [8.635, 7.996, 4.704], [0.681, 0.456, 6.349], [11.403, 11.547, 10.157], [7.773, 0.855, 6.096], [1.842, 6.106, 5.385], [2.202, 4.3, 2.873], [1.614, 3.511, 6.824], [3.269, 9.026, 0.052], [7.599, 5.487, 1.727], [10.526, 5.507, 0.962], [8.515, 2.589, 2.133], [3.414, 1.59, 4.397], [3.602, 4.323, 0.169]]}}, "run_times": ["melt and quench on the learned potential PET-MAD-S 1.6 (with VASP's single points, to correct its pressure), 6 runs (97 to 100 atoms): 5,620 to 12,018 s each on 4 vCPUs (AMD EPYC, Intel Xeon).", "r²SCAN+rVV10 relaxation in VASP, 6 runs (97 to 100 atoms): 578 to 1,209 s each on 16 vCPUs (AMD EPYC, Intel Xeon).", "r²SCAN response to a field in VASP, 4 runs (97 to 100 atoms): 2,105 to 3,706 s each on 16 vCPUs (AMD EPYC, Intel Xeon).", "r²SCAN+rVV10 force constants in VASP, 4 runs (97 to 100 atoms): 1,093 to 2,041 s each on 16 vCPUs (AMD EPYC, Intel Xeon).", "r²SCAN+rVV10 elastic constants in VASP, 6 runs (97 to 100 atoms): 2,264 to 6,349 s each on 16 vCPUs (AMD EPYC, Intel Xeon).", "HSE06 levels in VASP, 4 runs (97 to 100 atoms): 337 to 788 s each on 16 vCPUs (AMD EPYC, Intel Xeon).", "r²SCAN optical spectrum in VASP, 4 runs (97 to 100 atoms): 952 to 1,481 s each on 16 vCPUs (AMD EPYC)."]}